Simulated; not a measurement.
{"formula": "InGaAlSb3", "space_group": "Imm2", "property": "point defect", "of": {"defect": "interstitial H"}, "method": {"name": "r²SCAN+rVV10 supercell at one k-point, searched from several starting structures in PBEsol, corrected for its size, and set against HSE06's band edges", "program": "VASP 6.6.1, with our DFT code for the band edges and the permittivity, and pydefect 0.10.1 for the correction", "known_error": "Hydrogen's levels were 0.07 eV from measured ones on average in eight semiconductors; formation energies were 0.5 eV off for Schottky and Frenkel pairs, nearly all in halides, and a like calculation of neutral oxygen vacancies was 0.8 eV off."}, "notes": ["Charges from +1 to −1 were calculated, in a supercell of 54 atoms whose images lie 13.3 Å apart. There, at one mean-value k-point, away from Γ, VASP relaxed eleven defect structures with PBEsol, and then, with r²SCAN+rVV10, the best at each charge that the defect held. A relaxation stops, often at its first step in the second functional, once it is predicted to gain under 4 meV more in the first or 8 meV in the second, and that gain is counted. One that runs out of steps may have up to 50 meV left. The size correction (after Kumagai and Oba) uses a static permittivity of 14.6 to 14.9 by axis.", "H₂ is taken as no richer than at 1000 K and 1 bar, and all else is at 0 K.", "Only its likeliest places were calculated, so a lower one may have been missed. Only the nearest neighbours are listed, so longer bonds may be left out.", "The remaining notes are on the crystal's structure and ground state.", "Without spin–orbit coupling, a narrow gap in r²SCAN+rVV10 of a compound of Sb, Te, Hg or Tl can be too wide as well as too narrow.", "With spin–orbit coupling a gap in r²SCAN+rVV10 is usually too narrow, so it needn't be nearer the real one than the gap without."], "values": {"host_band_gap_eV": 0.95, "stable_charges": [1, -1], "transition_levels": [{"charges": "+1/-1", "above_valence_band_eV": 0.41, "below_conduction_band_eV": 0.53}], "formation_energy_with_fermi_level_at_valence_band_top_eV": {"+1": 1.44, "0": 2.19, "-1": 2.26}, "formation_energy_with_fermi_level_in_mid_gap_eV": 1.79, "growth_for_these_energies": {"favours_the_defect": "most", "chemical_potentials_from_elements_at_0_K_eV": {"H": -0.71}, "in_equilibrium_with": ["H₂ gas at 1000 K and 1 bar"]}, "capture_of_a_carrier": {"charge_before": 0, "captures": "hole", "zero_phonon_line_eV": 0.75, "relaxation_energy_eV": 0.31, "mean_phonon_energy_meV": 141, "huang_rhys_factor": null, "classical_barrier_to_nonradiative_capture_eV": 0.16, "emission_peak_if_radiative_eV": null, "emission_width_at_300_K_eV": null}}, "structure": {"cell": {"a": 4.417, "b": 4.424, "c": 18.834}, "sites": [["In", "2a", 0, 0, 0], ["Ga", "2a", 0, 0, 0.3305], ["Al", "2a", 0, 0, 0.6705], ["Sb", "2b", 0, 0.5, 0.2509], ["Sb", "2b", 0, 0.5, 0.5911], ["Sb", "2b", 0, 0.5, 0.9095]], "relaxed_in": "r²SCAN+rVV10", "starting_structure": "a calculated one from the Materials Project"}, "ground_state": {"method": "r²SCAN+rVV10", "program": "our DFT code", "energy_above_hull_meV_per_atom": 13, "magnetic_order": "none"}, "notes_on_the_results": {"notes": ["Aligned by the mean electrostatic potential, HSE06's valence-band top lies 0.16 eV below r²SCAN+rVV10's, and its conduction-band bottom 0.17 eV above r²SCAN+rVV10's, whose gap is 0.62 eV with the supercell's settings. These values leave out spin–orbit coupling, which narrows the ground state's gap by 0.20 eV. Unless it is said below, a deep level stays put while those edges move, so its depth changes by that edge's shift.", "The level (+1/−1) takes more than one electron at once (negative U), and there the charge 0 lies 0.34 eV higher.", "At a charge of +1, it has 1 Sb at 1.78 Å and 1 Ga at 1.84 Å. At a charge of −1, it has 1 Al at 1.78 Å and 1 Ga at 1.80 Å, and one Ga atom has moved 0.7 Å towards it.", "At a charge of 0 the defect can capture a hole from the valence-band top, which frees 0.75 eV. The atoms then move, by 3.5 amu^½ Å in mass-weighted distance, and give 0.31 eV to phonons, so the emission peaks at 0.44 eV. Of that relaxation, 0.04 eV is the correction for the cell's size, mostly for the ions' polarisation beyond it. The motion and its forces are only those within the cell. By the forces that set off that motion, the phonons' mean energy is 141 meV, and so the Huang–Rhys factor is 2.2. That makes the band 0.49 eV wide at half its height in the cold, and 0.49 eV at 300 K. The two states' parabolas cross 0.16 eV up, which is the classical barrier to capture without light. Any error in HSE06's gap passes into these energies. This capture is at the level (+1/0), 0.75 eV above the valence-band top and 0.20 eV below the conduction-band bottom. That isn't among the levels above, since the state at a charge of 0 misses being stable by 0.34 eV where it comes nearest. In that state, with one unpaired electron and 65% of the atoms' spin on one Sb and one Ga, it has 1 Ga at 1.60 Å and 1 Sb at 1.94 Å. Stiff modes rule the phonons' mean energy, and far softer ones the atoms' motion, so that Huang–Rhys factor can't be trusted. By these energies so much of what the capture frees goes to phonons that it would hardly give light, so its peak and width are only for information. In our tests in GaN, this method's emission peaks were 0.15 to 0.9 eV too low."]}, "run_times": {"this_property": ["Our DFT code, r²SCAN single point, 2 runs (6 atoms): 11 s (48 k-points) and 31 s (200 k-points) on 4 vCPUs (AMD EPYC).", "Our DFT code, r²SCAN single point with band energies, 2 runs (6 atoms, 147 k-points): 13 s (bands at 4 k-points) and 29 s (bands at 110 k-points) on 4 vCPUs (AMD EPYC).", "Our DFT code, HSE06 single point with band energies (6 atoms, 72 k-points, bands at 2 k-points): 49 s on 16 vCPUs (AMD EPYC).", "Our DFT code, r²SCAN single point with band energies (6 atoms, 147 k-points, bands at 4 k-points): 10 s on 4 vCPUs (AMD EPYC).", "Our DFT code, r²SCAN DFPT Γ-point phonons, permittivity and Born charges with their ground state (6 atoms, 200 k-points, further k-points of its own for the field's response): 73 s on 16 vCPUs (AMD EPYC).", "pydefect, finite-size charge corrections, 13 runs: 2 to 3 s each on 4 vCPUs (AMD EPYC), summing to 27 s.", "Its runs, timed or not, include those on the perfect crystal, and any on an element, but not those behind its hull of competing phases."]}}